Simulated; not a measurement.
{"formula": "AgVTeO6", "space_group": "P-31c", "property": "Seebeck coefficient against doping and temperature", "of": {"carriers": "electrons"}, "method": {"name": "Boltzmann equation at a constant relaxation time, on r²SCAN's bands with spin–orbit coupling", "program": "The DFT code and BoltzTraP2 26.3.1", "known_error": "In our tests on six undoped semimetals at 300 K, it had the wrong sign in four, and missed the measured coefficients by 9 to 177 μV/K. In later tests with the DFT code on ScAs and WSi₂, whose bands overlap by over 1 eV, it had the right signs, and missed their small coefficients by up to 7 μV/K. In our tests on 18 doped crystals with gaps under 1 eV in r²SCAN, it missed 76 measured coefficients by 24 μV/K in the median, and nine in ten by under 100. Our checks add no k-points between the lines that a note describes, so a value can occasionally be off by several times what they show, above all where many bands cross near an edge, as in a supercell."}, "notes": ["The undoped values hang on the gap, and the coefficient above all on the assumption that electrons and holes have the same relaxation time.", "Each mass is that of one parabolic band with as many electrons and the same conductivity or Seebeck coefficient. Those are of the electrons alone, and count the undoped crystal's own among them.", "While one sign of carrier conducts, the coefficient depends on how the relaxation time changes with energy, and not on its length. The second set of values has scattering in proportion to the density of states, which in doped crystals missed measurements by more, nearly always falling short, and sometimes had the wrong sign.", "The highest power factor is sought among the dopings of 10¹⁷ to 10²¹ per cm³ that give the coefficient the carriers' own sign, and leave the Fermi level within 0.5 eV of the gap.", "Doping only moves the Fermi level in the static crystal's bands, which is crude at 10²¹ per cm³. Phonon drag and polarons are left out, and whether the crystal can be so doped or so heated isn't calculated.", "The remaining notes are on the crystal's structure and ground state.", "r²SCAN puts Cu's and Ag's filled d levels too high, so such a compound's gap is typically 0.8 to 1.5 eV too narrow, and can close."], "caution": "Some of these results are doubtful; see the notes after them.", "structure": {"cell": {"a": 5.098, "c": 10.062}, "sites": [["Ag", "2b", 0, 0, 0], ["V", "2c", "1/3", "2/3", 0.25], ["Te", "2d", "2/3", "1/3", 0.25], ["O", "12i", 0.0067, 0.3863, 0.1445]], "relaxed_in": "r²SCAN", "starting_structure": "a calculated one from the Alexandria database"}, "values": {"net_doping_per_cm3": [1e+18, 1e+19, 1e+20, 1e+21], "seebeck_coefficient_microvolt_per_K": {"300 K": [-107, -260, -159, -38], "600 K": [-64, -79, -158, -74], "900 K": [-58, -61, -89, -98]}, "seebeck_coefficient_with_scattering_by_density_of_states_microvolt_per_K": {"300 K": [-240, -239, -97, -18], "600 K": [-149, -151, -144, -36], "900 K": [-120, -120, -119, -54]}, "seebeck_coefficient_by_axis_microvolt_per_K": {"a": {"300 K": [-196, -285, -161, -39], "600 K": [-136, -146, -185, -74], "900 K": [-122, -123, -138, -102]}, "c": {"300 K": [388, null, null, null], "600 K": [337, 336, 280, null], "900 K": [314, 315, 322, 209]}}, "conductivity_over_relaxation_time_1e18_per_ohm_m_s": {"300 K": [0.21, 0.37, 2.8, 19], "600 K": [2.1, 2.2, 3.2, 17], "900 K": [5.4, 5.4, 5.9, 15]}, "conductivity_over_relaxation_time_by_axis_1e18_per_ohm_m_s": {"a": {"300 K": [0.26, 0.52, 4.1, 28], "600 K": [2.7, 2.8, 4.5, 25], "900 K": [6.9, 6.9, 7.9, 22]}, "c": {"300 K": [0.095, 0.067, null, null], "600 K": [0.96, 0.9, 0.54, null], "900 K": [2.3, 2.3, 1.9, 0.55]}}, "undoped_seebeck_coefficient_microvolt_per_K": {"300 K": -67, "600 K": -63, "900 K": -58}, "undoped_seebeck_coefficient_with_scattering_by_density_of_states_microvolt_per_K": {"300 K": -230, "600 K": -149, "900 K": -120}, "undoped_seebeck_coefficient_by_axis_microvolt_per_K": {"a": {"300 K": -165, "600 K": -135, "900 K": -121}, "c": {"300 K": 404, "600 K": 337, "900 K": 314}}, "undoped_conductivity_over_relaxation_time_1e18_per_ohm_m_s": {"300 K": 0.2, "600 K": 2.1, "900 K": 5.4}, "undoped_conductivity_over_relaxation_time_by_axis_1e18_per_ohm_m_s": {"a": {"300 K": 0.25, "600 K": 2.7, "900 K": 6.9}, "c": {"300 K": 0.1, "600 K": 0.97, "900 K": 2.3}}, "undoped_carriers_of_each_sign_per_cm3": {"300 K": 4.1e+18, "600 K": 6e+19, "900 K": 2e+20}, "fermi_level_above_the_conduction_band_bottom_eV": {"300 K": [-0.05, -0.03, 0.04, 0.21], "600 K": [-0.03, -0.03, 0.01, 0.19], "900 K": [-0.01, -0.01, 0.01, 0.17]}, "conductivity_mass_in_electron_masses": {"300 K": [0.93, 0.94, 1.0, 1.5], "600 K": [1.2, 1.2, 1.2, 1.7], "900 K": [1.5, 1.5, 1.5, 1.9]}, "seebeck_mass_in_electron_masses": {"300 K": [1.3, 1.3, 1.4, 1.3], "600 K": [1.4, 1.4, 1.5, 1.3], "900 K": [1.4, 1.4, 1.4, 1.3]}, "highest_power_factor_over_relaxation_time_1e10_W_per_m_K2_s": {"300 K": 7.3, "600 K": 14, "900 K": 15}, "doping_at_that_power_factor_per_cm3": {"300 K": 2e+20, "600 K": 4e+20, "900 K": 7e+20}, "seebeck_coefficient_at_that_power_factor_microvolt_per_K": {"300 K": -129, "600 K": -134, "900 K": -111}, "gap_of_these_bands_eV": 0.15}, "ground_state": {"method": "r²SCAN", "program": "dft", "energy_above_hull_meV_per_atom": 36, "magnetic_order": "none"}, "notes_on_the_results": {"notes": ["The undoped crystal's own electrons and holes change the coefficient by 10 μV/K or more up to 10¹⁹ per cm³ at 300 K, up to 10²⁰ at 600 K and up to 10²⁰ at 900 K, and the second set's often at heavier doping and lower temperature too. Those values hang on the gap, and on giving electrons and holes the same relaxation time. r²SCAN usually makes a gap too narrow. HSE06 gives these bands a gap of 1.08 eV.", "The bands have a gap of 0.15 eV, against a gap of 0.16 eV without spin–orbit coupling. A narrow gap or an overlap can change much with the method, and these results with it.", "Within 0.3 eV of their bottom, the conduction bands have minima at Γ (one valley) and at A (one valley, 0.06 eV higher). Valleys with a barrier of under 15 meV between them count as one. Where two bands cross, the interpolation can make the crossing look like a valley.", "The sums count the calculated bands' states within 1.2 eV of the band edges, with BoltzTraP2's limit on the Fermi function's argument (fd._FD_XMAX) set to 60. For the second set, our script finds the mean squared velocity at each energy in bins of 0.005 meV, on up to eight randomly shifted k-meshes.", "BoltzTraP2 interpolated the bands from 200 k-points that symmetry leaves distinct, and misses further points near the edges by about 2 meV. The crystal's lattice planes lie up to 10.1 Å apart, so each k-point near a band edge was put on a line of 16 across the zone, at right angles to those planes. As a check, the sums were repeated with lines of half as many, and with a Fourier series that is smoother from one line to the next, and on a coarser mesh of the interpolated bands, each time with other random shifts. That changes the given tables of Seebeck coefficients and conductivities by 5% or less, with a coefficient's size taken as at least 86 μV/K and at most 500. Any that it changes by over 5%, or doesn't give, is null, as is an axis's coefficient wherever its conductivity is. So is any mass or power factor that rests on one, or itself changes by over 10%, or whose best doping isn't settled.", "The values without an axis are for grains of all orientations side by side. It can conduct under 5% as well along c as it does at best, so the coefficient there is of little use, and a few carriers of the other sign can set it."]}, "run_times": {"this_property": ["r²SCAN+SOC single point with band energies, 2 runs (18 atoms, 108 k-points): 20 s (bands at 35 k-points) and 37 s (bands at 68 k-points) on 16 vCPUs.", "r²SCAN+SOC single point with band energies (18 atoms, 108 k-points, bands at 143 k-points): 2.2 min on 16 vCPUs (Intel Xeon).", "BoltzTraP2, band interpolation and Boltzmann transport, 4 runs (18 atoms, 11 bands): from 12 s (104 irreducible k-points) to 44 s (200 irreducible k-points) on 4 vCPUs (Intel Xeon), summing to 88 s.", "BoltzTraP2, band interpolation and search for valleys (18 atoms, 11 bands, 63 irreducible k-points): 2 s on 4 vCPUs (AMD EPYC).", "Together these used 57 vCPU-minutes."]}}